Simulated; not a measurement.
{"formula": "RbNaPoCl6", "space_group": "P312", "property": "refractive index and optical absorption", "method": {"name": "r²SCAN+rVV10 by independent particles, moved to HSE06's gap, without excitons, local fields, phonons or spin–orbit coupling", "program": "dft", "known_error": "In our tests on 54 crystals with direct gaps over 1.2 eV, it missed the refractive index measured below the gap by 3% on average, while Abbe numbers were about a quarter too high, and absorption near the edge was often only half the measured."}, "notes": ["The onsets share the error of HSE06's gap. We have no test against measurement on compounds of Po or At, and in our tests on 56 of Tl, Pb or Bi, HSE06 without spin–orbit coupling missed the measured gap by 0.5 eV on average, and was usually too wide.", "Coordinates of k are in the reciprocal axes of the conventional cell.", "The remaining notes are on the crystal's structure and ground state.", "Nearly all the compounds of Po from which the hull is built are copies of like elements' compounds, so a missing competing phase is likelier than usual.", "Without spin–orbit coupling, the gap in r²SCAN+rVV10 of a compound of Pb, Bi or Po can be far wider than the real one, as it is in PbTe and Bi₂Te₃.", "With spin–orbit coupling a gap in r²SCAN+rVV10 is usually too narrow, so it needn't be nearer the real one than the gap without."], "caution": "Some of these results are doubtful; see the notes after them.", "values": {"refractive_index_at_long_wavelengths": 1.82, "electronic_permittivity": 3.31, "refractive_index_at_589_nm": 1.88, "birefringence_at_long_wavelengths": 0.004, "birefringence_at_589_nm": 0.005, "abbe_number": 18, "onset_of_direct_absorption_at_1_per_μm_eV": 4.6, "onset_above_band_gap_eV": 0.01, "onset_of_direct_absorption_at_10_per_μm_eV": 4.67, "direct_absorption_at_589_nm_per_μm": 0, "efficiency_of_an_ideal_solar_cell_0.5_μm_thick_by_direct_absorption_percent": 0.0}, "structure": {"cell": {"a": 7.021, "c": 6.884}, "sites": [["Rb", "1a", 0, 0, 0], ["Na", "1d", "1/3", "2/3", 0.5], ["Po", "1f", "2/3", "1/3", 0.5], ["Cl", "6l", 0.3792, 0.0165, 0.7203]], "relaxed_in": "r²SCAN+rVV10", "starting_structure": "a guess, made by putting other elements into another crystal's structure, with its cell estimated from like compounds, by learned potentials and a fit to DFT's volumes"}, "ground_state": {"method": "r²SCAN+rVV10", "program": "dft", "energy_above_hull_meV_per_atom": 28, "magnetic_order": "none"}, "notes_on_the_results": {"notes": ["Every transition is moved up by 0.55 eV, which makes the least direct gap 4.60 eV, as in HSE06. That is also its band gap.", "The transition across r²SCAN+rVV10's least direct gap, at a point near k = (0.33, 0.33, 0.25), is allowed: its Kane energy 2|p|²/m is 1.39 eV, as a mean over polarisations (2.1 across c and 0.00 along c).", "The polarisations' onsets lie close together: their spread, from where one reaches 1 per μm to where all do, is 0.07 eV.", "Up to 12 eV, the mean ε₂, smoothed by 0.1 eV, has peaks of 8.7 at 5.0 eV, 11 at 6.3 eV and 3.5 at 11.0 eV.", "Spin–orbit coupling, which is left out, narrows the least direct gap by 1.39 eV, and may move the onsets by as much."]}, "run_times": {"this_property": ["HSE06 single point with band energies (9 atoms, 3×3×3 k-mesh, bands at 6 k-points): 56 s on 16 vCPUs (Intel Xeon).", "r²SCAN+rVV10 single point with independent-particle optics, 2 runs (9 atoms, 4×4×4 k-mesh): 94 s (1 k-point for the optics, 25 empty bands) and 13 min (52 empty bands, k·p interpolation between the k-points) on 4 vCPUs (Intel Xeon).", "Together these used 74 vCPU-minutes."]}}